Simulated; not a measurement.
{"formula": "FeCo5", "space_group": "C2/m", "property": "magnetic moments under pressure", "method": {"name": "r²SCAN, from cells of slightly less and more volume with the shape and atoms relaxed, at 0 K", "program": "dft", "known_error": "In our tests of r²SCAN on three strongly magnetic metals, the net moment's fall with pressure was within 12% of the measured one in two of them, but three times too small in YFe₂, and in 29 crystals whose d ln m/d ln V was 1 or more, another meta-GGA found no magnetic order in half, and typically differed by a factor of two in the rest."}, "notes": ["The remaining notes are on the crystal's structure and ground state.", "r²SCAN puts the magnetic metals Cr, Fe and Co too low in energy beside many of their compounds, so one that has been made can seem unstable, most of all where that element is among its competing phases.", "r²SCAN can give a metal moments that are too large, or that the real one lacks, and can choose the wrong order."], "caution": "The crystal's structure or ground state is in some doubt; see the notes after the results.", "structure": {"cell": {"a": 4.32, "b": 7.504, "c": 4.314, "beta": 109.56}, "sites": [["Fe", "2a", 0, 0, 0], ["Co", "2d", 0, 0.5, 0.5], ["Co", "4g", 0, 0.3337, 0], ["Co", "4h", 0, 0.169, 0.5]], "relaxed_in": "r²SCAN", "starting_structure": "a calculated one from the Alexandria database"}, "values": {"log_moment_slope_with_log_volume": 0.48, "hydrostatic_bulk_modulus_GPa": 202}, "ground_state": {"method": "r²SCAN", "program": "dft", "energy_above_hull_meV_per_atom": 71, "magnetic_order": "ferromagnetic"}, "notes_on_the_results": {"notes": ["With 2% less and more volume (steps of 0.02 in ln V), and the shape and atoms relaxed, in the same magnetic order, the pressure changes by +4.23 and −3.85 GPa, which is a bulk modulus of 202 GPa. Each 1% of volume changes a by 0.38%, b by 0.31% and c by 0.34%, and the angles too.", "The integral of the spin density's size, which is 2.23 μB per atom, changes by −0.99% when squeezed and by +0.94% when stretched, so d ln m/d ln V is 0.48. The net moment changes by −0.105 and +0.098 μB per formula unit.", "The remaining notes are on the crystal's structure and ground state.", "Another structure of this formula, one from Alexandria in space group Cmmm, lies 12 meV per atom below the crystal."]}, "run_times": {"this_property": ["r²SCAN relaxation in a fixed cell, 9 runs (6 atoms, 1,440 k-points, spin-polarised): from 19 s (1 step) to 94 s (3 steps) on 16 vCPUs (AMD EPYC), summing to 5.3 min."]}}